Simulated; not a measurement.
{"formula": "C7H10S2", "space_group": "Fdd2", "property": "electric field gradients and quadrupole couplings", "method": {"name": "r²SCAN+rVV10", "program": "dft", "known_error": "In our tests on 74 crystals, 83 quadrupole couplings of various elements lay typically 10% from the measured ones, and within 25% four times in five, though small ones can be far off."}, "notes": ["The gradients are for atoms at rest. Vzz is the tensor's principal value of largest size. A coupling is the size of eQVzz/h, for the isotope's tabulated quadrupole moment Q (Stone, IAEA, INDC(NDS)-0833, 2021). A site's number counts its element's sites in the structure's order.", "Our tests had no ²H. Where water or a CH₃, NH₃ or NH₄ group turns, a measured coupling is an average, and can be far smaller.", "The remaining notes are on the crystal's structure and ground state.", "In a crystal of molecules, the gap in r²SCAN+rVV10 was typically 35 to 45% narrower than by G₀W₀ in our tests."], "caution": "Some of these results are doubtful; see the notes after them.", "values": {"sites": {"C1": {"Vzz_1e21_V_per_m2": -2.0, "asymmetry": 0.82}, "C2": {"Vzz_1e21_V_per_m2": 2.61, "asymmetry": 0.36}, "C3": {"Vzz_1e21_V_per_m2": 1.8, "asymmetry": 0.07}, "C4": {"Vzz_1e21_V_per_m2": 2.54, "asymmetry": 0.38}, "C5": {"Vzz_1e21_V_per_m2": -2.02, "asymmetry": 0.8}, "C6": {"Vzz_1e21_V_per_m2": 2.57, "asymmetry": 0.35}, "C7": {"Vzz_1e21_V_per_m2": 2.56, "asymmetry": 0.38}, "H1": {"Vzz_1e21_V_per_m2": 2.7, "asymmetry": 0.03, "isotope": "2H", "quadrupole_coupling_size_MHz": 0.186, "highest_NQR_line_MHz": 0.141}, "H2": {"Vzz_1e21_V_per_m2": 2.92, "asymmetry": 0.05, "isotope": "2H", "quadrupole_coupling_size_MHz": 0.202, "highest_NQR_line_MHz": 0.154}, "H3": {"Vzz_1e21_V_per_m2": 2.7, "asymmetry": 0.02, "isotope": "2H", "quadrupole_coupling_size_MHz": 0.186, "highest_NQR_line_MHz": 0.141}, "H4": {"Vzz_1e21_V_per_m2": 2.66, "asymmetry": 0.04, "isotope": "2H", "quadrupole_coupling_size_MHz": 0.184, "highest_NQR_line_MHz": 0.14}, "H5": {"Vzz_1e21_V_per_m2": 2.68, "asymmetry": 0.04, "isotope": "2H", "quadrupole_coupling_size_MHz": 0.185, "highest_NQR_line_MHz": 0.141}, "H6": {"Vzz_1e21_V_per_m2": 2.7, "asymmetry": 0.02, "isotope": "2H", "quadrupole_coupling_size_MHz": 0.187, "highest_NQR_line_MHz": 0.141}, "H7": {"Vzz_1e21_V_per_m2": 2.77, "asymmetry": 0.02, "isotope": "2H", "quadrupole_coupling_size_MHz": 0.191, "highest_NQR_line_MHz": 0.145}, "H8": {"Vzz_1e21_V_per_m2": 2.92, "asymmetry": 0.05, "isotope": "2H", "quadrupole_coupling_size_MHz": 0.201, "highest_NQR_line_MHz": 0.154}, "H9": {"Vzz_1e21_V_per_m2": 2.7, "asymmetry": 0.03, "isotope": "2H", "quadrupole_coupling_size_MHz": 0.186, "highest_NQR_line_MHz": 0.141}, "H10": {"Vzz_1e21_V_per_m2": 2.72, "asymmetry": 0.02, "isotope": "2H", "quadrupole_coupling_size_MHz": 0.188, "highest_NQR_line_MHz": 0.142}, "S1": {"Vzz_1e21_V_per_m2": -26.4, "asymmetry": 0.72, "Vzz_axis": "at 89° to its shortest bond (to C)", "isotope": "33S", "quadrupole_coupling_size_MHz": 44.4, "highest_NQR_line_MHz": 24.0}, "S2": {"Vzz_1e21_V_per_m2": -26.6, "asymmetry": 0.72, "Vzz_axis": "at 89° to its shortest bond (to C)", "isotope": "33S", "quadrupole_coupling_size_MHz": 44.7, "highest_NQR_line_MHz": 24.2}}}, "structure": {"cell": {"a": 11.059, "b": 40.119, "c": 6.458}, "sites": [["C", "16b", 0.0436, 0.185, 0], ["C", "16b", 0.0609, 0.2144, 0.1416], ["C", "16b", 0.0516, 0.3404, 0.5526], ["C", "16b", 0.0659, 0.3245, 0.1636], ["C", "16b", 0.0764, 0.3147, 0.3883], ["C", "16b", 0.0956, 0.0353, 0.1941], ["C", "16b", 0.1024, 0.4247, 0.1132], ["H", "16b", 0.0032, 0.0422, 0.2349], ["H", "16b", 0.0368, 0.3659, 0.5036], ["H", "16b", 0.0441, 0.4057, 0.1823], ["H", "16b", 0.0734, 0.3025, 0.0644], ["H", "16b", 0.0474, 0.4464, 0.0732], ["H", "16b", 0.092, 0.2075, 0.2962], ["H", "16b", 0.0928, 0.0176, 0.0654], ["H", "16b", 0.0982, 0.3376, 0.6991], ["H", "16b", 0.125, 0.2319, 0.0715], ["H", "16b", 0.117, 0.0929, 0.8645], ["S", "16b", 0.0822, 0.1559, 0.6307], ["S", "16b", 0.087, 0.2657, 0.673]], "relaxed_in": "r²SCAN+rVV10", "starting_structure": "a measured one from the Crystallography Open Database"}, "ground_state": {"method": "r²SCAN+rVV10", "program": "dft", "energy_above_hull_meV_per_atom": 137, "magnetic_order": "none"}, "notes_on_the_results": {"notes": ["By Löwdin's projections, S1's p orbital along the axis of Vzz holds 1.90 electrons, and the two across it 1.15 each on average; S2's p orbital along the axis of Vzz holds 1.91 electrons, and the two across it 1.16 each on average. These counts move charge from anions to cations, so they compare only between sites with like neighbours, and to about 0.03 electron. In our tests such counts followed large changes of a gradient, but not always those of about 10%.", "Where the asymmetry is near 1, Vzz's sign and axis say little.", "The remaining notes are on the crystal's structure and ground state.", "Its volume ends 8% smaller than in the measured structure from which it began. The calculation leaves out thermal and zero-point expansion."]}, "run_times": {"this_property": ["r²SCAN+rVV10 single point with electric field gradients (76 atoms, 72 k-points): 41 s on 16 vCPUs (AMD EPYC).", "r²SCAN+rVV10 single point (76 atoms, 72 k-points): 49 s on 16 vCPUs (AMD EPYC).", "Together these used 24 vCPU-minutes."]}}